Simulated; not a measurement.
{"formula": "C6H15N3O10P2", "space_group": "P2_1", "property": "refractive index and optical absorption", "method": {"name": "r²SCAN+rVV10 by independent particles, moved to HSE06's gap, without excitons, local fields, phonons or spin–orbit coupling", "program": "dft", "known_error": "In our tests on three crystals of molecules or rare-gas atoms the refractive index was 6 to 9% too high, partly because their relaxed cells are denser than the measured ones."}, "notes": ["Local fields, which are strong in a molecule or a molecular ion, would lower the index most along its bonds, and can halve the birefringence, though they hardly changed a carbonate's.", "The onsets rest on HSE06's gap, which is too narrow in such crystals, and leave out excitons, which lower a real edge and so take back much of that error, or reverse it. In our two tests, that gap lay 0.3 and 0.4 eV above the measured edge of absorption.", "Coordinates of k are in the reciprocal axes of the conventional cell.", "The remaining notes are on the crystal's structure and ground state.", "In a crystal of molecules, the gap in r²SCAN+rVV10 was typically 35 to 45% narrower than by G₀W₀ in our tests."], "structure": {"cell": {"a": 8.729, "b": 8.878, "c": 8.844, "beta": 110.5}, "sites": [["C", "2a", 0.014, 0, 0.3774], ["C", "2a", 0.0772, 0.7283, 0.7027], ["C", "2a", 0.1452, 0.0951, 0.4254], ["C", "2a", 0.3216, 0.0669, 0.5149], ["C", "2a", 0.3937, 0.5515, 0.4961], ["C", "2a", 0.4239, 0.0659, 0.4048], ["H", "2a", 0.0063, 0.8799, 0.3894], ["H", "2a", 0.014, 0.4101, 0.9789], ["H", "2a", 0.1363, 0.6476, 0.3462], ["H", "2a", 0.1581, 0.8206, 0.7575], ["H", "2a", 0.1571, 0.3325, 0.3952], ["H", "2a", 0.2385, 0.5422, 0.7594], ["H", "2a", 0.2591, 0.9435, 0.2129], ["H", "2a", 0.2798, 0.5895, 0.088], ["H", "2a", 0.2814, 0.0539, 0.9283], ["H", "2a", 0.3354, 0.9583, 0.5763], ["H", "2a", 0.3348, 0.2677, 0.0762], ["H", "2a", 0.3705, 0.153, 0.6073], ["H", "2a", 0.383, 0.8359, 0.3576], ["H", "2a", 0.4042, 0.1687, 0.3333], ["H", "2a", 0.4555, 0.9271, 0.2281], ["P", "2a", 0.0062, 0.1644, 0.9075], ["P", "2a", 0.473, 0.4657, 0.048], ["O", "2a", 0.0145, 0.6452, 0.2751], ["O", "2a", 0.0643, 0.8218, 0.0715], ["O", "2a", 0.099, 0.5484, 0.0478], ["O", "2a", 0.1874, 0.1521, 1.0054], ["O", "2a", 0.3187, 0.6723, 0.4385], ["O", "2a", 0.3334, 0.4231, 0.4802], ["O", "2a", 0.3383, 0.9812, 0.8758], ["O", "2a", 0.4011, 0.6042, 0.1097], ["O", "2a", 0.409, 0.4544, 0.8674], ["O", "2a", 0.4407, 0.321, 0.1329], ["N", "2a", 0.0839, 0.2366, 0.3728], ["N", "2a", 0.1217, 0.5855, 0.7003], ["N", "2a", 0.3764, 0.9349, 0.2933]], "relaxed_in": "r²SCAN+rVV10", "starting_structure": "a measured one from the Crystallography Open Database"}, "values": {"refractive_index_at_long_wavelengths": 1.6, "electronic_permittivity": 2.55, "refractive_index_at_589_nm": 1.61, "refractive_index_at_589_nm_by_polarisation": {"at 6° from c": 1.51, "along b": 1.65, "nearly perpendicular to the bc plane": 1.67}, "birefringence_at_long_wavelengths": 0.151, "birefringence_at_589_nm": 0.161, "abbe_number": 55, "onset_of_direct_absorption_at_1_per_μm_eV": 5.99, "onset_above_band_gap_eV": 0.01, "onset_of_direct_absorption_at_10_per_μm_eV": 6.0, "direct_absorption_at_589_nm_per_μm": 0, "efficiency_of_an_ideal_solar_cell_0.5_μm_thick_by_direct_absorption_percent": 0.0}, "ground_state": {"method": "r²SCAN+rVV10", "program": "dft", "energy_above_hull_meV_per_atom": 99, "magnetic_order": "none"}, "notes_on_the_results": {"notes": ["Every transition is moved up by 0.98 eV, which makes the least direct gap 5.99 eV, as in HSE06. That is also its band gap, to within 0.02 eV.", "The transition across r²SCAN+rVV10's least direct gap, at a point near k = (0.18, 0, −0.03), is weak: its Kane energy 2|p|²/m is 0.61 eV, as a mean over polarisations. The first transition at that point whose mean Kane energy is 1 eV or more lies 1.32 eV higher. But absorption is strong just above that gap, so the transition across the least direct gap doesn't describe the edge.", "Some polarisation reaches 1 per μm at 5.99 eV, and at 6.65 eV all of them do, a spread of 0.66 eV. The first polarisation lies along b and the last at 5° from c, 90° apart.", "Up to 13 eV, the mean ε₂, smoothed by 0.1 eV, has 7 peaks, of which the lowest in energy and the most prominent are 1.6 at 6.1 eV, 1.2 at 6.7 eV, 1.3 at 7.3 eV and 1.3 at 8.1 eV."]}, "run_times": {"this_property": ["HSE06 single point with band energies (72 atoms, 12 k-points, bands at 8 k-points): 46 s on 16 vCPUs (AMD EPYC).", "r²SCAN+rVV10 single point with independent-particle optics (72 atoms, 36 k-points, 287 bands, k·p interpolation between the k-points): 82 s on 16 vCPUs (AMD EPYC).", "r²SCAN+rVV10 single point with independent-particle optics (72 atoms, 36 k-points, 1 k-point for the optics, 112 empty bands): 62 s on 16 vCPUs (AMD EPYC).", "Together these used 51 vCPU-minutes."]}}